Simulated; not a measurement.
{"series": "Capture at the levels of Ga_Si–V_Si in 4H-SiC", "what_changes": "the charge", "about": "These values are gathered from the members' own records, and the series may have further members that aren't given here. A pair of members is compared in the methods that have both. The methods disagree on it if two put it in opposite orders, each by more than any stated margin, and it's otherwise too close to tell if one is within that margin. Signs are counted likewise. A percentage is null where the mean size is within the margin. Agreement between methods doesn't show that they're right.", "quantities": [{"quantity": "the level above the valence band, in eV", "methods_and_checks": ["DFT, in supercells of 120 to 224 sites, with the screened hybrid HSE06, r²SCAN with 1/ε∞ of exact exchange (DD-r²SCAN), the middle-range hybrid HISS and plain r²SCAN. Each has its own band edges and its own curves, along the line between the two charges' minima. A small v is a vacancy. HSE06's levels passed their lab check, missing 55 measured ones, mostly in Si, Ge and GaN, by 0.13 eV on average (10% of the gap), while HISS's and r²SCAN's failed it. HSE06's differences within a host missed by 0.14 eV, nearly their own mean size, its only three in oxides were about 0.4 eV too shallow, and no gate oxide or silicon nitride was checked."], "members": [{"member": "(0/-1)", "note": "It lies on the hexagonal site of Si and the quasi-cubic site of Si.", "HSE06": 1.55, "DD-r²SCAN": 1.68, "HISS": 1.51, "r²SCAN": 1.45}, {"member": "(-1/-2)", "note": "It lies on the hexagonal site of Si and the quasi-cubic site of Si. Its own record has further notes.", "HSE06": 2.57, "DD-r²SCAN": 2.65, "HISS": 2.61, "r²SCAN": 2.36}], "agreement": {"margin": 0.03, "all methods": {"on_each_member's_sign": {"disagree": 0}, "on_each_pair's_order": {"disagree": 0}}, "DD-r²SCAN against HSE06": {"on_each_member's_sign": {"disagree": 0}, "on_each_pair's_order": {"disagree": 0}, "mean_difference": 0.105, "mean_absolute_difference_as_percent_of_the_mean_size": 5.1, "mean_absolute_difference_in_changes_between_members_as_percent_of_their_mean_size": 4.9}, "HISS against HSE06": {"on_each_member's_sign": {"disagree": 0}, "on_each_pair's_order": {"disagree": 0}, "mean_difference": 0.0, "mean_absolute_difference_as_percent_of_the_mean_size": 1.9, "mean_absolute_difference_in_changes_between_members_as_percent_of_their_mean_size": 7.8}, "r²SCAN against HSE06": {"on_each_member's_sign": {"disagree": 0}, "on_each_pair's_order": {"disagree": 0}, "mean_difference": -0.155, "mean_absolute_difference_as_percent_of_the_mean_size": 7.5, "mean_absolute_difference_in_changes_between_members_as_percent_of_their_mean_size": 10.8}}}, {"quantity": "the mean of the two charges' relaxation energies, in eV", "methods_and_checks": ["DFT, in supercells of 120 to 224 sites, with the screened hybrid HSE06, r²SCAN with 1/ε∞ of exact exchange (DD-r²SCAN), the middle-range hybrid HISS and plain r²SCAN. Each has its own band edges and its own curves, along the line between the two charges' minima. A small v is a vacancy. These missed their lab check: 20 in HSE06, mostly in GaN, were too large by 0.17 eV on average (53% of their mean), as an offset and not a factor, though changes within a host were good to 28%."], "members": [{"member": "(0/-1)", "note": "It lies on the hexagonal site of Si and the quasi-cubic site of Si.", "HSE06": 0.36, "DD-r²SCAN": 0.36, "HISS": 0.4, "r²SCAN": 0.32}, {"member": "(-1/-2)", "note": "It lies on the hexagonal site of Si and the quasi-cubic site of Si. Its own record has further notes.", "HSE06": 0.39, "DD-r²SCAN": 0.39, "HISS": 0.44, "r²SCAN": 0.33}], "agreement": {"margin": 0.03, "all methods": {"on_each_member's_sign": {"disagree": 0}, "on_each_pair's_order": {"agree": 0, "disagree": 0}}, "DD-r²SCAN against HSE06": {"on_each_member's_sign": {"disagree": 0}, "on_each_pair's_order": {"agree": 0, "disagree": 0}, "mean_difference": 0.0, "mean_absolute_difference_as_percent_of_the_mean_size": 0.0, "mean_absolute_difference_in_changes_between_members_as_percent_of_their_mean_size": 0.0}, "HISS against HSE06": {"on_each_member's_sign": {"disagree": 0}, "on_each_pair's_order": {"agree": 0, "disagree": 0}, "mean_difference": 0.045, "mean_absolute_difference_as_percent_of_the_mean_size": 12.0, "mean_absolute_difference_in_changes_between_members_as_percent_of_their_mean_size": 33.3}, "r²SCAN against HSE06": {"on_each_member's_sign": {"disagree": 0}, "on_each_pair's_order": {"agree": 0, "disagree": 0}, "mean_difference": -0.05, "mean_absolute_difference_as_percent_of_the_mean_size": 13.3, "mean_absolute_difference_in_changes_between_members_as_percent_of_their_mean_size": 66.7}}}, {"quantity": "the classical barrier to capturing an electron, in eV, where the level is in the gap and the curves give one under 2.5", "methods_and_checks": ["DFT, in supercells of 120 to 224 sites, with the screened hybrid HSE06, r²SCAN with 1/ε∞ of exact exchange (DD-r²SCAN), the middle-range hybrid HISS and plain r²SCAN. Each has its own band edges and its own curves, along the line between the two charges' minima. A small v is a vacancy. These missed their lab check: half of 16 in HSE06 were 0.12 to 2.3 eV where the measured activation energy is under 0.09, so a high one doesn't show that the real capture is slow."], "members": [{"member": "(0/-1)", "note": "It lies on the hexagonal site of Si and the quasi-cubic site of Si."}, {"member": "(-1/-2)", "note": "It lies on the hexagonal site of Si and the quasi-cubic site of Si. Its own record has further notes.", "HSE06": 0.02, "r²SCAN": 0.01}]}]}